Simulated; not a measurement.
{"formula": "Hf2Pd2AlSb", "space_group": "I-42d", "property": "point defect", "of": {"defect": "Al vacancy"}, "method": {"name": "r²SCAN supercell at one k-point, searched from several starting structures in PBEsol, corrected for its size, and set against HSE06's band edges", "program": "VASP 6.6.1, with our DFT code for the band edges and the permittivity, and pydefect 0.10.1 for the correction"}, "notes": ["Charges from +3 to −3 were calculated, in a supercell of 60 atoms whose images lie 11.7 Å apart. There, at one mean-value k-point, away from Γ, VASP relaxed 17 defect structures with PBEsol, and then, with r²SCAN, the best at each charge that the defect held. A relaxation stops, often at its first step in the second functional, once it is predicted to gain under 4 meV more in the first or 8 meV in the second, and that gain is counted. One that runs out of steps may have up to 50 meV left. The size correction (after Kumagai and Oba) uses a static permittivity of 22 to 23 by axis.", "The remaining notes are on the crystal's structure and ground state.", "In an intermetallic compound, boride, carbide or silicide of a transition metal, the gap in r²SCAN can be too wide as well as too narrow."], "structure": {"cell": {"a": 6.245, "c": 12.492}, "sites": [["Hf", "8c", 0, 0, 0.2449], ["Pd", "8d", 0.2425, 0.25, 0.125], ["Al", "4a", 0, 0, 0], ["Sb", "4b", 0, 0, 0.5]], "relaxed_in": "r²SCAN", "starting_structure": "a calculated one from the Open Quantum Materials Database"}, "values": {"host_band_gap_eV": 0.69, "stable_charges": [3, 2, 1, 0, -1], "transition_levels": [{"charges": "+3/+2", "above_valence_band_eV": 0.06, "below_conduction_band_eV": 0.63}, {"charges": "+2/+1", "above_valence_band_eV": 0.2, "below_conduction_band_eV": 0.49}, {"charges": "+1/0", "above_valence_band_eV": 0.32, "below_conduction_band_eV": 0.37}, {"charges": "0/-1", "above_valence_band_eV": 0.67, "below_conduction_band_eV": 0.02}], "formation_energy_with_fermi_level_at_valence_band_top_eV": {"+3": 2.83, "+2": 2.89, "+1": 3.09, "0": 3.41, "-1": 4.08, "-2": 4.84, "-3": 5.74}, "formation_energy_with_fermi_level_in_mid_gap_eV": 3.41, "growth_for_these_energies": {"favours_the_defect": "most", "chemical_potentials_from_elements_at_0_K_eV": {"Al": -0.88}, "in_equilibrium_with": ["solid HfSb from the Materials Project", "solid HfPd₃ from the Materials Project", "solid HfPdAl (structure by analogy)"]}, "opposite_growth": {"chemical_potentials_from_elements_at_0_K_eV": {"Al": -0.81}, "in_equilibrium_with": ["solid HfSb from the Materials Project", "solid HfPdAl (structure by analogy)", "solid PdAl from the Materials Project"], "adds_to_formation_energy_eV": 0.07}, "unpaired_electrons": {"+3": 0, "+2": 1, "+1": null, "0": 3, "-1": 2}, "capture_of_a_carrier": {"charge_before": 1, "captures": "electron", "zero_phonon_line_eV": 0.37, "relaxation_energy_eV": 0.1, "mean_phonon_energy_meV": 14, "huang_rhys_factor": 7.4, "classical_barrier_to_nonradiative_capture_eV": 0.17, "emission_peak_if_radiative_eV": 0.27, "emission_width_at_300_K_eV": 0.17}}, "ground_state": {"method": "r²SCAN", "program": "our DFT code", "energy_above_hull_meV_per_atom": 0, "magnetic_order": "none"}, "notes_on_the_results": {"notes": ["Aligned by the mean electrostatic potential, HSE06's valence-band top lies 0.12 eV below r²SCAN's, and its conduction-band bottom 0.02 eV below r²SCAN's, whose gap is 0.59 eV with the supercell's settings. These values leave out spin–orbit coupling, which narrows the ground state's gap by 0.02 eV. Unless it is said below, a deep level stays put while those edges move, so its depth changes by that edge's shift.", "At a charge of +1, with two unpaired electrons and 54% of the atoms' spin on five Hf, its 4 nearest Pd (at first 2.68 Å away) move about 0.05 Å outwards, and its 6 nearest Hf (at first 3.06 to 3.12 Å away) move about 0.05 Å outwards. At a charge of 0, with three unpaired electrons and 58% of the atoms' spin on six Hf, its 4 nearest Pd (at first 2.68 Å away) move about 0.05 Å outwards, and its 6 nearest Hf (at first 3.06 to 3.12 Å away) move by under 0.05 Å on average. At a charge of +2, with one unpaired electron and 56% of the atoms' spin on three Hf and one Pd, its 4 nearest Pd (at first 2.68 Å away) move by under 0.05 Å on average, and its 6 nearest Hf (at first 3.06 to 3.12 Å away) move about 0.05 Å outwards. At a charge of +3, its 4 nearest Pd (at first 2.68 Å away) move by under 0.05 Å on average, and its 6 nearest Hf (at first 3.06 to 3.12 Å away) move about 0.1 Å outwards. At a charge of −1, with two unpaired electrons and 62% of the atoms' spin on six Hf and one Pd, its 4 nearest Pd (at first 2.68 Å away) move about 0.05 Å outwards, and its 6 nearest Hf (at first 3.06 to 3.12 Å away) move about 0.05 Å inwards.", "At a charge of +1 the defect can capture an electron from the conduction-band bottom, which frees 0.37 eV. The atoms then move, by 2.5 amu^½ Å in mass-weighted distance, and give 0.10 eV to phonons, so the emission peaks at 0.27 eV. By the forces that set off that motion, the phonons' mean energy is 14 meV, and so the Huang–Rhys factor is 7.4. That makes the band 0.09 eV wide at half its height in the cold, and 0.17 eV at 300 K. The two states' parabolas cross 0.17 eV up, which is the classical barrier to capture without light. Any error in HSE06's gap passes into these energies. Stiff modes rule the phonons' mean energy, so the Huang–Rhys factor is a lower bound. In our tests in GaN, this method's emission peaks were 0.15 to 0.9 eV too low.", "The spin isn't settled, since with no unpaired electrons the charge of +1 lies only about 0.11 eV higher than with two. This method has missed carriers that trap themselves on low-spin Co in its oxides, so it may miss one on Pd here, and a level near a band edge may in truth be deeper. That near the valence-band top, and at so high a charge, (+3/+2) and (+2/+1) may not lie in the gap at all, given the error of the correction for the cell's size.", "At a charge of −2 and −3, where it isn't stable, the last carriers may be the band's own, which only so small a cell holds near the defect. The level (+3/+2) lies inside r²SCAN's own valence band, and would leave the gap if it moved with that edge to HSE06's. The level (0/−1) lies so near the conduction-band bottom that the charge −1 may not be stable. The charges +2 and +1 are stable by 0.07 eV at most, which is within this method's error, so they may not all be stable. Each charge's spin was chosen at a k-point that splits degenerate levels, and in PBEsol unless another came close there, so a higher one may be the true one."], "on_the_method": {"known_error": "This sort of defect wasn't checked systematically, but donors' levels deeper than 0.1 eV were 0.4 eV from measured ones on average, and anion vacancies' 0.6 eV; formation energies were 0.5 eV off for Schottky and Frenkel pairs, nearly all in halides, and a like calculation of neutral oxygen vacancies was 0.8 eV off."}}, "run_times": {"this_property": ["Our DFT code, r²SCAN single point (12 atoms, 36 k-points): 18 s on 4 vCPUs (Intel Xeon).", "Our DFT code, HSE06 single point with band energies (12 atoms, 75 k-points, bands at 5 k-points): 4.8 min on 16 vCPUs (Intel Xeon).", "Our DFT code, r²SCAN single point with band energies (12 atoms, 75 k-points, bands at 4 k-points): 27 s on 4 vCPUs (Intel Xeon).", "Our DFT code, r²SCAN DFPT Γ-point phonons, permittivity and Born charges with their ground state (12 atoms, 147 k-points, further k-points of its own for the field's response): 4.9 min on 16 vCPUs (Intel Xeon).", "pydefect, finite-size charge corrections, 22 runs: 2 to 3 s each on 4 vCPUs (Intel Xeon), summing to 45 s.", "Its runs, timed or not, include those on the perfect crystal, and any on an element, but not those behind its hull of competing phases."]}}